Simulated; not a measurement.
{"formula": "PtCd2Ga", "space_group": "P6_3/mmc", "property": "orbital make-up of the electronic states", "method": {"name": "r²SCAN, with Löwdin's projections of the states", "program": "our DFT code", "known_error": "In our tests on 61 crystals, our DFT code and VASP agreed within 0.05 eV on a centre and 1 point on a share nine times in ten, but another choice of orbitals often changes a share by 10 to 60% of itself, and typically moves a centre by 0.1 eV, or by 0.3 for an early metal's d and 0.7 for a metal's p."}, "notes": ["Our DFT code projects the states on free atoms' orbitals, made orthogonal by Löwdin's method, and our own script averages over energy, so counts and shares are approximate.", "A shell's centre is the mean energy of the middle 80% of its filled states, over all its element's atoms, and its marks are the means around their 10% and 90% points. Its count includes its share of the bonds, so a formally empty shell has one too.", "In our tests against measurement (in arXiv:1505.05245 and arXiv:2007.11150), r²SCAN put the d states of Zn and Cd 1.6 to 3.2 eV too high.", "Energies are from the Fermi level, and states are counted down to −12 eV, or −17 for Cd 4d, Ga 4s and Ga 4p. A shell may have gaps between its marks, so its centre is a mean and needn't be a level. Weight in a distant band can pull a mark far out, and the centre too.", "Densities of states are of both spins, and are converged to about 5%, except beside narrow peaks and in dips. Those at the Fermi level are averaged over about 0.1 eV, so beside a steep edge they take in its tail.", "The rest of the states lies in shells that aren't named, such as most elements' outer s, or in no orbital, as between the atoms. Most metals' empty p shells aren't projected on, so their neighbours' counts and shares take in part of that weight.", "These states are calculated without spin–orbit coupling, which would split Pt 5d."], "structure": {"cell": {"a": 4.386, "c": 8.903}, "sites": [["Pt", "2c", "1/3", "2/3", 0.25], ["Cd", "4f", "1/3", "2/3", 0.5765], ["Ga", "2b", 0, 0, 0.25]], "relaxed_in": "r²SCAN", "starting_structure": "a calculated one from the Alexandria database"}, "values": {"filled_shells": {"Pt 5d": {"electrons_per_atom": 9.2, "centre_eV": -3.75, "lower_mark_eV": -5.4, "upper_mark_eV": -2.3}, "Cd 4d": {"electrons_per_atom": 10.0, "centre_eV": -9.37, "lower_mark_eV": -9.9, "upper_mark_eV": -8.7}, "Ga 4s": {"electrons_per_atom": 1.5, "centre_eV": -6.8, "lower_mark_eV": -10.0, "upper_mark_eV": -1.7}, "Ga 4p": {"electrons_per_atom": 2.8, "centre_eV": -3.55, "lower_mark_eV": -7.6, "upper_mark_eV": -0.6}}, "states_at_the_fermi_level_per_eV_per_atom": 0.18, "mean_states_per_eV_per_atom_in_ranges_from_the_fermi_level": {"−1.5 to 0 eV": 0.33, "−0.3 to 0 eV": 0.23, "0 to 0.3 eV": 0.17, "0 to 1.5 eV": 0.21}, "shares_at_the_fermi_level_percent": {"Ga 4p": 48, "Pt 5d": 17, "Ga 4s": 8, "Cd 4d": 2, "the rest": 26}, "states_at_the_fermi_level_per_eV_per_atom_of_its_element": {"Pt 5d": 0.12, "Cd 4d": 0.006, "Ga 4s": 0.059, "Ga 4p": 0.35}}, "ground_state": {"method": "r²SCAN", "program": "our DFT code", "energy_above_hull_meV_per_atom": 0, "magnetic_order": "none"}, "notes_on_the_results": {"notes": ["Within 1.5 eV of the Fermi level the density of states, per eV and atom and averaged over about 0.1 eV, is highest (0.45) at −0.95 eV. Within 1.5 eV of the Fermi level it is lowest (0.16) at +0.65 eV."]}, "run_times": {"this_property": ["Our DFT code, r²SCAN single point with density of states (8 atoms, 324 k-points, 2,312-point k-mesh for the density of states): 43 s on 4 vCPUs (Intel Xeon)."]}}